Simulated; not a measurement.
{"formula": "YNbNi10", "space_group": "Pmmm", "property": "relaxed structure and formation energy", "method": {"name": "r²SCAN", "program": "dft", "known_error": "On magnetic metals in our tests, it missed measured formation enthalpies by 0.08 eV per atom and volumes by 2% on average. Its competing phases and elements may have used any of our builds. Put on one zero, their energies agreed within 0.13 meV per atom in nine of ten, but about one magnetic run in fifty ended in another state."}, "notes": ["A learned potential took the relaxation's first steps, and DFT finished it. No distortion of lower symmetry was looked for, except any that an order of spins or orbitals brings, so the crystal may be unstable against one.", "The hull is built from a list of measured and predicted phases of these elements, in the same method. Most of those were relaxed by a learned potential and then loosely by DFT, which in a few left the potential's cell as it was.", "In our tests the cohesive energies of 22 transition metals missed by 0.4 eV per atom on average, and a compound carries its elements' errors in proportion.", "The states at the Fermi level are averaged over about 0.1 eV.", "A label such as Ni1 counts that element's sites, in the structure's order.", "Our list of phases has no other structure of this formula, so none was compared.", "r²SCAN can give a metal moments that are too large, or that the real one lacks, and can choose the wrong order."], "structure": {"cell": {"a": 3.921, "b": 4.714, "c": 8.191}, "sites": [["Y", "1a", 0, 0, 0], ["Nb", "1g", 0, 0.5, 0.5], ["Ni", "1d", 0.5, 0, 0.5], ["Ni", "1f", 0.5, 0.5, 0], ["Ni", "2q", 0, 0, 0.3432], ["Ni", "2r", 0, 0.5, 0.1813], ["Ni", "4v", 0.5, 0.2554, 0.2597]], "relaxed_in": "r²SCAN", "before_relaxation": {"source": "a calculated one from the Alexandria database", "space_group": "Pmmm", "cell": {"a": 3.969, "b": 4.765, "c": 8.264}, "sites": [["Y", "1a", 0, 0, 0], ["Nb", "1g", 0, 0.5, 0.5], ["Ni", "1d", 0.5, 0, 0.5], ["Ni", "1f", 0.5, 0.5, 0], ["Ni", "2q", 0, 0, 0.3432], ["Ni", "2r", 0, 0.5, 0.1812], ["Ni", "4v", 0.5, 0.2555, 0.2595]]}}, "values": {"formation_energy_eV_per_atom": -0.151, "energy_above_hull_meV_per_atom": 88, "cohesive_energy_eV_per_atom": 4.91, "band_gap_eV": 0.0, "states_at_fermi_level_per_eV_per_atom": 0.78, "unenhanced_sommerfeld_coefficient_mJ_per_K2_per_mol_of_atoms": 1.84, "density_g_per_cm3": 8.43, "volume_Å3_per_atom": 12.62, "magnetic_order": "ferromagnetic", "kind_of_order_is_decided_in_this_method": true, "net_moment_μB_per_formula_unit": 3.21, "dimensions_of_bonding": 3, "is_polar": false, "nearest_neighbours_Å": {"Ni–Ni": 2.31, "Nb–Ni": 2.61, "Y–Ni": 2.79}, "neighbours": {"Y": "18 Ni at 2.79 to 3.13 Å", "Nb": "18 Ni (6 at 2.61 to 2.68 and 12 at 3.01 to 3.07 Å)", "Ni1": "8 Ni (4 at 2.31 and 4 at 2.34 Å) and 4 Nb at 3.07 Å [distorted icosahedron]", "Ni2": "8 Ni (4 at 2.42 and 4 at 2.46 Å) and 4 Y at 3.07 Å [distorted icosahedron]", "Ni3": "9 Ni at 2.34 to 2.70 Å, 2 Nb at 2.68 Å and 1 Y at 2.81 Å", "Ni4": "9 Ni at 2.36 to 2.97 Å, 1 Nb at 2.61 Å and 2 Y at 2.79 Å", "Ni5": "8 Ni at 2.31 to 2.42 Å, 2 Nb at 3.01 Å and 2 Y at 3.13 Å [icosahedron]"}, "shortest_distances_of_other_pairs_Å": {"Y–Y": 3.92, "Nb–Nb": 3.92}, "lowest_mixture_of_other_formulas": [{"formula": "YNi5", "space_group": "P6/mmm", "share_of_atoms": 0.5, "formation_energy_eV_per_atom": -0.292, "structure_is_from": "the Materials Project"}, {"formula": "NbNi3", "space_group": "Pmmn", "share_of_atoms": 0.333, "formation_energy_eV_per_atom": -0.281, "structure_is_from": "the Materials Project"}, {"formula": "Ni", "share_of_atoms": 0.167}], "energy_above_that_mixture_meV_per_atom": 88}, "notes_on_the_results": {"notes": ["The formation energy is relative to hcp Y (ferromagnetic in r²SCAN, unlike the real metal; the moments lower that metal by about 40 meV per Y atom), bcc Nb and ferromagnetic fcc Ni."]}, "run_times": {"relaxation_and_ground_state": ["The learned potential PET-OMat, first guess at the structure, which DFT may not use (12 atoms): 7 s on 4 vCPUs (Intel Xeon).", "r²SCAN single point, 13 runs (12 atoms): from 16 s (280 k-points, light settings) to 43 s (280 k-points, spin-polarised, light settings) on 4 vCPUs (Intel Xeon), summing to 7.6 min.", "r²SCAN single point (12 atoms, 576 k-points, spin-polarised): 27 s on 16 vCPUs (Intel Xeon).", "r²SCAN relaxation, 2 runs (12 atoms, 252 k-points, 5 steps): 13 s and 26 s (spin-polarised) on 16 vCPUs (Intel Xeon).", "r²SCAN single point with band energies (12 atoms, 576 k-points, bands at 270 k-points, spin-polarised): 51 s on 16 vCPUs (Intel Xeon).", "Together these used 62 vCPU-minutes."]}}